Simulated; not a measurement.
{"formula": "Nd2Te3", "space_group": "Pnma", "property": "the band gap in LAK, TASK, mTASK or HLE17, semilocal stand-ins for a hybrid", "method": {"name": "a meta-GGA made for gaps, starting from the crystal as relaxed in r²SCAN+rVV10", "program": "VASP 6.6.1", "settings": {"functional": "LAK"}, "run_in": "LAK", "in_general": "Each meta-GGA is self-consistent on the ground state's structure and magnetic order, without spin–orbit coupling. Against measured gaps, our mean signed errors for s–p semiconductors and for insulators over 4.5 eV were: TASK +0.1 and −0.5 eV, mTASK +0.4 and +0.5, LAK −0.2 and −2.4, HLE17 −0.3 and −1.7, and r²SCAN −0.6 and −2.5. All were low for oxides with empty d shells, and TASK averaged −0.7 in oxides and fluorides. VASP gives the levels, and our own scripts find the band edges. Any check in GPAW calls Libxc through a wrapper of our own for LAK and HLE17, and makes some of its PAW files afresh.", "caveats": ["Our PAW files hold the 4f electrons of Nd in the core, as those of a trivalent ion, so its 4f moments and levels are left out unless a method treats that shell by name."]}, "values": {"band_gap_in_LAK_in_eV": 0.24, "excess_of_the_least_direct_gap_over_the_band_gap_in_LAK_in_eV": 0}, "structure": {"cell": {"a": 12.294, "b": 4.411, "c": 11.982}, "sites": [["Nd", "4c", 0.0166, 0.25, 0.1874], ["Nd", "4c", 0.1961, 0.25, 0.4985], ["Te", "4c", 0.1193, 0.25, 0.9428], ["Te", "4c", 0.2748, 0.25, 0.1982], ["Te", "4c", 0.4569, 0.25, 0.8764]], "relaxed_in": "r²SCAN+rVV10", "starting_structure": "a measured one from the Crystallography Open Database"}, "notes_on_the_results": {"notes": ["Band gap in LAK, by VASP, on the structure that r²SCAN+rVV10 gave: 0.24 eV, direct, at Γ.", "Band gap in r²SCAN+rVV10 itself, by our DFT code in the ground state: 0.14 eV, direct, at Γ."]}, "run_times": {"this_calculation": ["VASP, LAK ground state and band-edge search (20 atoms, 32 k-points): 9.8 min on 16 vCPUs (AMD EPYC)."]}}